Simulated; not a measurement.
{"formula": "Ca3IrSn3", "space_group": "C2/m", "property": "electric field gradients and quadrupole couplings", "method": {"name": "r²SCAN", "program": "dft", "known_error": "These runs use's own PAW data, which differ from the ground state's."}, "notes": ["The gradients are for atoms at rest. Vzz is the tensor's principal value of largest size. A coupling is the size of eQVzz/h, for the isotope's tabulated quadrupole moment Q (Stone, IAEA, INDC(NDS)-0833, 2021). A site's number counts its element's sites in the structure's order.", "Spin–orbit coupling is left out, which can move the gradients at and beside Ir and Sn. In our tests it moved some heavy elements' by next to nothing, and Bi's in Bi₂Se₃ by over half."], "caution": "Some of these results are doubtful; see the notes after them.", "structure": {"cell": {"a": 11.262, "b": 4.607, "c": 15.261, "beta": 109.16}, "sites": [["Ca", "4i", 0.0221, 0, 0.3852], ["Ca", "4i", 0.0985, 0, 0.919], ["Ca", "4i", 0.2408, 0, 0.2398], ["Ir", "4i", 0.2576, 0, 0.6113], ["Sn", "4i", 0.3426, 0, 0.4618], ["Sn", "4i", 0.3837, 0, 0.9226], ["Sn", "4i", 0.4661, 0, 0.7599]], "relaxed_in": "r²SCAN", "starting_structure": "a calculated one from the Alexandria database"}, "values": {"sites": {"Ca1": {"Vzz_1e21_V_per_m2": -2.16, "asymmetry": 0.14, "isotope": "43Ca", "quadrupole_coupling_size_MHz": 2.13, "highest_NQR_line_MHz": 0.455}, "Ca2": {"Vzz_1e21_V_per_m2": 0.67, "asymmetry": 0.46, "isotope": "43Ca", "quadrupole_coupling_size_MHz": 0.656, "highest_NQR_line_MHz": 0.137}, "Ca3": {"Vzz_1e21_V_per_m2": -0.81, "asymmetry": 1.0, "isotope": "43Ca", "quadrupole_coupling_size_MHz": 0.795, "highest_NQR_line_MHz": 0.152}, "Ir": {"Vzz_1e21_V_per_m2": 15.3, "asymmetry": 0.54, "Vzz_axis": "towards a neighbouring Sn", "isotope": "191Ir", "quadrupole_coupling_size_MHz": 301, "highest_NQR_line_MHz": 158}, "Sn1": {"Vzz_1e21_V_per_m2": -17.4, "asymmetry": 0.77}, "Sn2": {"Vzz_1e21_V_per_m2": 13.9, "asymmetry": 0.67}, "Sn3": {"Vzz_1e21_V_per_m2": 18.6, "asymmetry": 0.4}}}, "ground_state": {"method": "r²SCAN", "program": "dft", "energy_above_hull_meV_per_atom": 0, "magnetic_order": "none"}, "notes_on_the_results": {"notes": ["By Löwdin's projections in the DFT code, Ir's d orbitals hold 8.26 electrons, and dxy + dx²−y² − (dxz + dyz)/2 − dz² is −0.08, with z along the axis of Vzz. These counts move charge from anions to cations, so they compare only between sites with like neighbours, and to about 0.03 electron. A positive imbalance makes Vzz more positive, but uneven p orbitals, which aren't counted, often outweigh it.", "The gradient at Ir is less sure than the known error says.", "At Ca1, Ca2, Ca3, Sn1, Sn2 and Sn3, a coarser mesh of k-points may change the gradient by up to a quarter, or by 0.04 × 10²¹ V/m² where it is small.", "Where the asymmetry is near 1, Vzz's sign and axis say little."]}, "run_times": {"this_property": ["r²SCAN single point with electric field gradients (14 atoms, 540 k-points): 50 s on 16 vCPUs (Intel Xeon).", "r²SCAN single point with electric field gradients on a coarser k-mesh as a check (14 atoms, 288 k-points): 3.4 min on 4 vCPUs (Intel Xeon).", "r²SCAN single point (14 atoms, 288 k-points): 22 s on 16 vCPUs (AMD EPYC).", "Together these used 33 vCPU-minutes."]}}